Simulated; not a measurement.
{"formula": "YbNiAl2", "space_group": "Cmcm", "property": "optical response and colour of a metal", "method": {"name": "r²SCAN", "program": "dft", "known_error": "In our tests on 21 metals, its reflectance near 633 nm missed the measured one by 4 percentage points in the median, but by 19 to 28 in copper, TiN and AuAl₂, and in an earlier test by 38 in VN."}, "notes": ["The spectrum is that of independent particles, without local fields or spin–orbit coupling. The free electrons' damping isn't calculated, but taken as 0.1 eV. The transitions between bands are smeared by 0.1 eV, and their lifetimes, which would smooth peaks and dips, are left out.", "A reflectance is a flat surface's at normal incidence, and the colour is that of its mirror reflection in daylight. They and ε are means over polarisations. The film is free-standing and has that mean ε, and the sunlight is AM1.5G. The sphere is far smaller than the wavelength, and a value for a range is a mean over photon energy. The dip is the lowest clear local minimum from 390 to 750 nm, and its place is only rough.", "These are the figures of the magnetic order that is given, and can change much with that order. The plasma energy and colour can be far off if the moments are false. Correlation, which makes the electrons of a narrow f band heavier, is left out, so the real plasma energies are probably lower. r²SCAN misplaces the f levels of Yb, so the transitions from or to them are unreliable.", "The lowest plasmon is taken as the first energy at which ε₁ rises through zero with an ε₂ under 2, or under 5 if that zero is sharp. The strongest peak of energy loss can lie far higher. Over 8 eV ε₁ often grazes zero, so the plasmon can be many eV wide, and another zero could have counted. Its energy hasn't been tested against measurement.", "The remaining notes are on the crystal's structure and ground state.", "r²SCAN binds trivalent Yb too weakly, by about 0.6 eV for each Yb atom beyond its usual error, and divalent YbCl₂ by 0.4, in our tests against measurement. It also puts Yb's filled 4f levels too high, which narrows the gap of a compound of divalent Yb or closes it."], "caution": "The crystal's structure or ground state is in some doubt; see the notes after the results.", "values": {"unscreened_plasma_energy_of_free_electrons_eV": 3.24, "least_unscreened_plasma_energy_over_polarisations_eV": 2.92, "polarisation_of_plasmon_and_onset": "along a", "lowest_plasmon_eV": 15.29, "interband_onset_eV": null, "reflectance_percent": {"450 nm": 52, "550 nm": 50, "633 nm": 54, "650 nm": 55}, "permittivity_at_633_nm": {"ε1": -2.1, "ε2": 17}, "dip_in_reflectance": {"wavelength_nm": 540, "reflectance_percent": 50}, "interband_ε2": {"0.5 eV": 77, "0.75 eV": 46, "1 eV": 26, "1.25 eV": 19, "1.5 eV": 22, "2 eV": 17, "3 eV": 14, "5 eV": 6.7}, "plasmonic_quality_−ε1/ε2_at_633_nm": 0.12, "colour_CIELAB": {"L*": 77, "a*": 2, "b*": -1, "C*": 3}, "sunlight_absorbed_by_an_opaque_piece_percent": 41, "daylight_through_a_10_nm_film_percent": 28, "width_of_hyperbolic_range_eV": 0.0, "absorption_of_a_small_sphere_in_water_um2_per_um3": {"400 to 700 nm": 17, "700 to 1350 nm": 6.4}, "mean_interband_ε2_from_800_to_2500_nm": 33}, "structure": {"cell": {"a": 4.012, "b": 10.07, "c": 6.962}, "sites": [["Yb", "4c", 0, 0.0556, 0.25], ["Ni", "4c", 0, 0.7817, 0.25], ["Al", "8f", 0, 0.3375, 0.0558]], "relaxed_in": "r²SCAN", "starting_structure": "a measured one from the Crystallography Open Database"}, "ground_state": {"method": "r²SCAN", "program": "dft", "energy_above_hull_meV_per_atom": 0, "magnetic_order": "antiferromagnetic", "kind_of_order_is_decided_in_this_method": false}, "notes_on_the_results": {"notes": ["The free electrons' plasma energy is 3.24 eV (3.6 along a, 2.9 along b and 3.2 along c). The plasmon is given for light polarised along a, where the crystal conducts best. With the transitions between bands, the lowest plasmon lies at 15.29 eV, where that polarisation's ε₁ rises through zero and ε₂, with the free electrons' part, is 0.42.", "For light polarised along a, the ε₂ of the transitions between bands is already over 1 at 0.3 eV, the lowest energy that is looked at, so no onset is given. A clear window, in which it stays under 1 just above the plasmon, is looked for only where the plasmon lies under 5 eV.", "At 633 nm, by axis, ε is −4.4 + 15i along a, 1.4 + 22i along b and −3.2 + 14i along c. Depending on the polarisation, it reflects 56% along a, 54% along b and 53% along c, a contrast of 3 points.", "The absorption of a small sphere of it in water has no strong, clear peak between 0.5 and 5 eV, but rises to 75 μm² per μm³ by 5 eV. The sphere's plasmon needs ε₁ near −3.5 and a small ε₂.", "From 1.28 eV to 2.01 eV, ε₁ is negative for one polarisation and positive for another, and that is the widest of several such stretches. But to count as hyperbolic it has to be larger in size than ε₂ in both, and no such range is 0.05 eV wide. Within that stretch it comes nearest at 1.44 eV, where ε is −6.2 + 23i along a, 5.2 + 19i along b and −6.2 + 22i along c.", "The remaining notes are on the crystal's structure and ground state.", "The magnetic order is undecided, since the lowest states are too close to rank with confidence. DFT often gives a metal weak moments that the real one lacks, so this one's may not be real.", "Spin–orbit coupling takes the ground state's density of states at the Fermi level from 1.26 to 2.29 per eV per atom. So large a change may come from a sharp peak, and is then unreliable.", "Spin–orbit coupling takes the ground state's largest spin moment from 0.29 to 0.17 μB."]}, "run_times": {"this_property": ["r²SCAN single point with independent-particle optics (16 atoms, 320 k-points, 123 empty bands, spin-polarised): 65 min on 16 vCPUs (AMD EPYC)."]}}